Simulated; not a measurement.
{"formula": "Co2Rh5Ir2", "space_group": "C2/m", "property": "orbital make-up of the electronic states", "method": {"name": "r²SCAN, with Löwdin's projections of the states", "program": "our DFT code", "known_error": "In our tests on 61 crystals, our DFT code and VASP agreed within 0.05 eV on a centre and 1 point on a share nine times in ten, but another choice of orbitals often changes a share by 10 to 60% of itself, and typically moves a centre by 0.1 eV, or by 0.3 for an early metal's d and 0.7 for a metal's p."}, "notes": ["Our DFT code projects the states on free atoms' orbitals, made orthogonal by Löwdin's method, and our own script averages over energy, so counts and shares are approximate.", "A shell's centre is the mean energy of the middle 80% of its filled states, over all its element's atoms, and its marks are the means around their 10% and 90% points. Its count includes its share of the bonds, so a formally empty shell has one too.", "Energies are from the Fermi level, and states are counted down to −12 eV. A shell may have gaps between its marks, so its centre is a mean and needn't be a level. Weight in a distant band can pull a mark far out, and the centre too.", "Densities of states are of both spins, and are converged to about 5%, except beside narrow peaks and in dips. Those at the Fermi level are averaged over about 0.1 eV, so beside a steep edge they take in its tail.", "The rest of the states lies in shells that aren't named, such as most elements' outer s, or in no orbital, as between the atoms. Most metals' empty p shells aren't projected on, so their neighbours' counts and shares take in part of that weight.", "These states are calculated without spin–orbit coupling, which would split Ir 5d.", "The remaining notes are on the crystal's structure and ground state.", "r²SCAN puts the magnetic metals Cr, Fe and Co too low in energy beside many of their compounds, so one that has been made can seem unstable, most of all where that element is among its competing phases.", "r²SCAN can give a metal moments that are too large, or that the real one lacks, and can choose the wrong order."], "structure": {"cell": {"a": 11.286, "b": 3.765, "c": 5.947, "beta": 108.52}, "sites": [["Co", "4i", 0.4496, 0, 0.6641], ["Rh", "2a", 0, 0, 0], ["Rh", "4i", 0.2234, 0, 0.3325], ["Rh", "4i", 0.3366, 0, 0.0006], ["Ir", "4i", 0.1092, 0, 0.6601]], "relaxed_in": "r²SCAN", "starting_structure": "a calculated one from the Alexandria database"}, "values": {"filled_shells": {"Co 3d": {"electrons_per_atom": 7.6, "centre_eV": -2.79, "lower_mark_eV": -5.2, "upper_mark_eV": -0.6}, "Rh 4d": {"electrons_per_atom": 8.2, "centre_eV": -3.15, "lower_mark_eV": -5.7, "upper_mark_eV": -0.7}, "Ir 5d": {"electrons_per_atom": 7.9, "centre_eV": -3.71, "lower_mark_eV": -6.0, "upper_mark_eV": -0.9}}, "states_at_the_fermi_level_per_eV_per_atom": 1.07, "mean_states_per_eV_per_atom_in_ranges_from_the_fermi_level": {"−1.5 to 0 eV": 1.26, "−0.3 to 0 eV": 1.05, "0 to 0.3 eV": 1.13, "0 to 1.5 eV": 1.09}, "shares_at_the_fermi_level_percent": {"Rh 4d": 52, "Co 3d": 22, "Ir 5d": 20, "the rest": 6}, "states_at_the_fermi_level_per_eV_per_atom_of_its_element": {"Co 3d": 1.06, "Rh 4d": 1.0, "Ir 5d": 0.94}}, "ground_state": {"method": "r²SCAN", "program": "our DFT code", "energy_above_hull_meV_per_atom": 52, "magnetic_order": "antiferromagnetic"}, "notes_on_the_results": {"notes": ["Within 1.5 eV of the Fermi level the density of states, per eV and atom and averaged over about 0.1 eV, is highest (1.46) at +0.70 eV. Within 1.5 eV of the Fermi level it is lowest (0.35) at the upper end of that range."]}, "run_times": {"this_property": ["Our DFT code, r²SCAN single point with density of states (18 atoms, 10×10×10 k-mesh, 19×19×19 k-mesh for the density of states, spin-polarised): 8.9 min on 16 vCPUs (AMD EPYC)."]}}